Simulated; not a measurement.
{"formula": "In5Sn4Bi2", "space_group": "C2/m", "property": "electric field gradients and quadrupole couplings", "method": {"name": "r²SCAN", "program": "dft", "known_error": "In our tests on 74 crystals, 83 quadrupole couplings of various elements lay typically 10% from the measured ones, and within 25% four times in five, though small ones can be far off."}, "notes": ["The gradients are for atoms at rest. Vzz is the tensor's principal value of largest size. A coupling is the size of eQVzz/h, for the isotope's tabulated quadrupole moment Q (Stone, IAEA, INDC(NDS)-0833, 2021, and for Bi arXiv:2503.19488). A site's number counts its element's sites in the structure's order. The gradients are calculated with harder PAW data than usual, which can change the gradients at elements other than Bi by about a tenth.", "Spin–orbit coupling is left out, which can move the gradients at and beside In, Sn and Bi. In our tests it moved some heavy elements' by next to nothing, and Bi's in Bi₂Se₃ by over half.", "The remaining notes are on the crystal's structure and ground state.", "r²SCAN puts grey tin, the reference for Sn, about 0.1 eV per atom too far below white tin, the metal (against the real difference in Mehl et al., arXiv:2010.07168). So a metal's formation energy can be about 0.1 eV too high for each Sn atom, as our fit to measured intermetallics also finds, with a wide scatter. That changes its energy above the hull only where elemental Sn is a competing phase."], "caution": "Some of these results are doubtful; see the notes after them.", "structure": {"cell": {"a": 24.264, "b": 3.247, "c": 9.279, "beta": 121.33}, "sites": [["In", "2a", 0, 0, 0], ["In", "4i", 0.2616, 0, 0.1658], ["In", "4i", 0.3651, 0, 0.8787], ["Sn", "4i", 0.1896, 0, 0.4821], ["Sn", "4i", 0.4497, 0, 0.6458], ["Bi", "4i", 0.4077, 0, 0.2662]], "relaxed_in": "r²SCAN", "starting_structure": "a calculated one from the Alexandria database"}, "values": {"sites": {"In1": {"Vzz_1e21_V_per_m2": 1.9, "asymmetry": 0.56, "isotope": "115In", "quadrupole_coupling_size_MHz": 35.4, "highest_NQR_line_MHz": 5.74}, "In2": {"Vzz_1e21_V_per_m2": 1.62, "asymmetry": 0.91, "isotope": "115In", "quadrupole_coupling_size_MHz": 30.3, "highest_NQR_line_MHz": 4.69}, "In3": {"Vzz_1e21_V_per_m2": null}, "Sn1": {"Vzz_1e21_V_per_m2": -3.11, "asymmetry": 0.02}, "Sn2": {"Vzz_1e21_V_per_m2": -2.94, "asymmetry": 0.44}, "Bi": {"Vzz_1e21_V_per_m2": 17.9, "asymmetry": 0.97, "isotope": "209Bi", "quadrupole_coupling_size_MHz": 182, "highest_NQR_line_MHz": 27.9}}}, "ground_state": {"method": "r²SCAN", "program": "dft", "energy_above_hull_meV_per_atom": 122, "magnetic_order": "none"}, "notes_on_the_results": {"notes": ["In 10²¹ V/m², Vzz comes out as −1.76 (asymmetry 0.68) at In3. That isn't given as a value, since it changes much with the k-points.", "At Bi, a coarser mesh of k-points changes the gradient by 8%.", "By Löwdin's projections, Bi's p orbital along the axis of Vzz holds 1.01 electrons, and the two across it 1.06 each on average. These counts move charge from anions to cations, so they compare only between sites with like neighbours, and to about 0.03 electron. In our tests an imbalance of under 0.2 electron followed the gradient poorly.", "At In1, In2, Sn1 and Sn2, a coarser mesh of k-points may change the gradient by up to a quarter, or by 0.04 × 10²¹ V/m² where it is small.", "Where the asymmetry is near 1, Vzz's sign and axis say little."]}, "run_times": {"this_property": ["r²SCAN single point with electric field gradients, 2 runs (11 atoms, 800 eV cutoff): 40 s (320 k-points) and 2.1 min (784 k-points) on 16 vCPUs (Intel Xeon).", "r²SCAN single point (11 atoms, 320 k-points): 37 s on 16 vCPUs (Intel Xeon).", "Together these used 54 vCPU-minutes."]}}